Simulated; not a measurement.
{"formula": "Bi2O2(SeO4)", "space_group": "Ccce", "property": "shifts of the vibrations at Γ with pressure", "method": {"name": "harmonic modes at Γ, from force constants by perturbation theory in r²SCAN, in cells with 2% less and more volume, with the shape and atoms relaxed", "program": "The DFT code, with our own scripts for the modes and their slopes", "known_error": "In our tests on 14 insulators without moments, half of 62 measured slopes, all under 10 cm⁻¹ per GPa, were met within 0.4, and nine in ten within 1.1."}, "notes": ["A Grüneisen parameter is −d ln ν/d ln V, and a slope is that times the frequency over the bulk modulus, both at zero pressure and 0 K.", "Under 50 cm⁻¹ neither a Grüneisen parameter nor a slope counts as a value, since a small error in the forces can change them much.", "In our tests, two codes' Grüneisen parameters differed by up to 0.15 for lines above 170 cm⁻¹, and mostly by up to 0.4 for those from 90 to 150, and none under 90 was compared. For a line near 90 cm⁻¹ that pressure softens fast, they were −5.9 and −4.4.", "Polar modes are taken at their transverse frequencies.", "The vibrations are calculated without spin–orbit coupling, which can shift them with such heavy atoms.", "The remaining notes are on the crystal's structure and ground state.", "With spin–orbit coupling a gap in r²SCAN is usually too narrow, so it needn't be nearer the real one than the gap without."], "caution": "Some of these results are doubtful; see the notes after them.", "values": {"highest_mode_slope_cm-1_per_GPa": 4.3, "highest_mode_gruneisen_parameter": 0.58, "least_gruneisen_parameter_of_modes_from_50_cm-1": 0.16, "modes": [{"frequency_cm-1": 36, "symmetry": "B3g", "allowed_in": "Raman", "gruneisen_parameter": null, "slope_cm-1_per_GPa": null, "kinetic_energy_and_motion": "Bi 93%"}, {"frequency_cm-1": 58, "symmetry": "B1g", "allowed_in": "Raman", "gruneisen_parameter": 8.7, "slope_cm-1_per_GPa": 4.3, "kinetic_energy_and_motion": "Bi 92%"}, {"frequency_cm-1": 62, "symmetry": "B3u", "allowed_in": "infrared", "gruneisen_parameter": 9.5, "slope_cm-1_per_GPa": 5.1, "kinetic_energy_and_motion": "Bi 95%"}, {"frequency_cm-1": 72, "symmetry": "B3u", "allowed_in": "infrared", "gruneisen_parameter": 4.0, "slope_cm-1_per_GPa": 2.5, "kinetic_energy_and_motion": "O 39%, Se 36%, Bi 25%; shifts SeO₄ groups"}, {"frequency_cm-1": 75, "symmetry": "B3g", "allowed_in": "Raman", "gruneisen_parameter": 3.3, "slope_cm-1_per_GPa": 2.1, "kinetic_energy_and_motion": "Bi 97%"}, {"frequency_cm-1": 76, "symmetry": "B1u", "allowed_in": "infrared", "gruneisen_parameter": 3.4, "slope_cm-1_per_GPa": 2.2, "kinetic_energy_and_motion": "O 40%, Se 35%, Bi 25%; shifts SeO₄ groups"}, {"frequency_cm-1": 77, "symmetry": "B2g", "allowed_in": "Raman", "gruneisen_parameter": 6.0, "slope_cm-1_per_GPa": 4.0, "kinetic_energy_and_motion": "Bi 93%"}, {"frequency_cm-1": 90, "symmetry": "Au", "allowed_in": "neither Raman nor infrared", "gruneisen_parameter": 2.2, "slope_cm-1_per_GPa": 1.7, "kinetic_energy_and_motion": "Bi 100%"}, {"frequency_cm-1": 94, "symmetry": "B1u", "allowed_in": "infrared", "gruneisen_parameter": 3.2, "slope_cm-1_per_GPa": 2.6, "kinetic_energy_and_motion": "O 92%; turns SeO₄ groups"}, {"frequency_cm-1": 97, "symmetry": "B3u", "allowed_in": "infrared", "gruneisen_parameter": 2.6, "slope_cm-1_per_GPa": 2.2, "kinetic_energy_and_motion": "O 93%; turns SeO₄ groups"}, {"frequency_cm-1": 109, "symmetry": "B2u", "allowed_in": "infrared", "gruneisen_parameter": 4.0, "slope_cm-1_per_GPa": 3.7, "kinetic_energy_and_motion": "O 43%, Se 30%, Bi 26%; shifts SeO₄ groups"}, {"frequency_cm-1": 125, "symmetry": "B3g", "allowed_in": "Raman", "gruneisen_parameter": 2.2, "slope_cm-1_per_GPa": 2.4, "kinetic_energy_and_motion": "Se 52%, O 41%; shifts SeO₄ groups"}, {"frequency_cm-1": 129, "symmetry": "B1g", "allowed_in": "Raman", "gruneisen_parameter": 1.8, "slope_cm-1_per_GPa": 2.0, "kinetic_energy_and_motion": "Se 51%, O 36%; shifts SeO₄ groups"}, {"frequency_cm-1": 156, "symmetry": "Ag", "allowed_in": "Raman", "gruneisen_parameter": 1.5, "slope_cm-1_per_GPa": 2.0, "kinetic_energy_and_motion": "Bi 96%"}, {"frequency_cm-1": 158, "symmetry": "B1u", "allowed_in": "infrared", "gruneisen_parameter": 1.5, "slope_cm-1_per_GPa": 2.0, "kinetic_energy_and_motion": "Bi 96%"}, {"frequency_cm-1": 160, "symmetry": "B1g", "allowed_in": "Raman", "gruneisen_parameter": 1.8, "slope_cm-1_per_GPa": 2.5, "kinetic_energy_and_motion": "Bi 93%"}, {"frequency_cm-1": 162, "symmetry": "B2u", "allowed_in": "infrared", "gruneisen_parameter": 3.5, "slope_cm-1_per_GPa": 4.9, "kinetic_energy_and_motion": "O 100%; turns SeO₄ groups"}, {"frequency_cm-1": 165, "symmetry": "B2g", "allowed_in": "Raman", "gruneisen_parameter": 2.0, "slope_cm-1_per_GPa": 2.9, "kinetic_energy_and_motion": "O 93%; turns SeO₄ groups"}, {"frequency_cm-1": 197, "symmetry": "B2g", "allowed_in": "Raman", "gruneisen_parameter": 1.67, "slope_cm-1_per_GPa": 2.8, "kinetic_energy_and_motion": "Se 61%, O 39%; shifts SeO₄ groups"}, {"frequency_cm-1": 198, "symmetry": "B3u", "allowed_in": "infrared", "gruneisen_parameter": 2.53, "slope_cm-1_per_GPa": 4.3, "kinetic_energy_and_motion": "O 92%; stretches Bi–O"}, {"frequency_cm-1": 224, "symmetry": "B2u", "allowed_in": "infrared", "gruneisen_parameter": 2.94, "slope_cm-1_per_GPa": 5.7, "kinetic_energy_and_motion": "O 100%; stretches Bi–O"}, {"frequency_cm-1": 235, "symmetry": "B1u", "allowed_in": "infrared", "gruneisen_parameter": 2.75, "slope_cm-1_per_GPa": 5.6, "kinetic_energy_and_motion": "O 89%; stretches Bi–O"}, {"frequency_cm-1": 241, "symmetry": "Ag", "allowed_in": "Raman", "gruneisen_parameter": 2.54, "slope_cm-1_per_GPa": 5.3, "kinetic_energy_and_motion": "O 97%; stretches Bi–O"}, {"frequency_cm-1": 247, "symmetry": "B3g", "allowed_in": "Raman", "gruneisen_parameter": 1.01, "slope_cm-1_per_GPa": 2.1, "kinetic_energy_and_motion": "O 92%"}, {"frequency_cm-1": 260, "symmetry": "B1g", "allowed_in": "Raman", "gruneisen_parameter": 0.77, "slope_cm-1_per_GPa": 1.7, "kinetic_energy_and_motion": "O 93%; turns SeO₄ groups"}, {"frequency_cm-1": 271, "symmetry": "B3g", "allowed_in": "Raman", "gruneisen_parameter": 1.2, "slope_cm-1_per_GPa": 2.8, "kinetic_energy_and_motion": "O 97%; turns SeO₄ groups"}, {"frequency_cm-1": 281, "symmetry": "Ag", "allowed_in": "Raman", "gruneisen_parameter": 0.76, "slope_cm-1_per_GPa": 1.8, "kinetic_energy_and_motion": "O 100%; bends SeO₄ groups"}, {"frequency_cm-1": 297, "symmetry": "B3u", "allowed_in": "infrared", "gruneisen_parameter": 1.56, "slope_cm-1_per_GPa": 4.0, "kinetic_energy_and_motion": "O 95%; stretches Bi–O"}, {"frequency_cm-1": 320, "symmetry": "Au", "allowed_in": "neither Raman nor infrared", "gruneisen_parameter": 0.63, "slope_cm-1_per_GPa": 1.8, "kinetic_energy_and_motion": "O 100%; bends SeO₄ groups"}, {"frequency_cm-1": 346, "symmetry": "Au", "allowed_in": "neither Raman nor infrared", "gruneisen_parameter": 0.16, "slope_cm-1_per_GPa": 0.5, "kinetic_energy_and_motion": "O 100%; bends SeO₄ groups"}, {"frequency_cm-1": 358, "symmetry": "B2g", "allowed_in": "Raman", "gruneisen_parameter": 1.3, "slope_cm-1_per_GPa": 4.0, "kinetic_energy_and_motion": "O 98%; stretches Bi–O"}, {"frequency_cm-1": 369, "symmetry": "B1g", "allowed_in": "Raman", "gruneisen_parameter": 1.68, "slope_cm-1_per_GPa": 5.3, "kinetic_energy_and_motion": "O 99%; stretches Bi–O"}, {"frequency_cm-1": 382, "symmetry": "B1u", "allowed_in": "infrared", "gruneisen_parameter": 0.22, "slope_cm-1_per_GPa": 0.7, "kinetic_energy_and_motion": "O 78%, Se 22%; bends SeO₄ groups"}, {"frequency_cm-1": 384, "symmetry": "B3u", "allowed_in": "infrared", "gruneisen_parameter": 0.28, "slope_cm-1_per_GPa": 0.9, "kinetic_energy_and_motion": "O 79%, Se 21%; bends SeO₄ groups"}, {"frequency_cm-1": 384, "symmetry": "B3g", "allowed_in": "Raman", "gruneisen_parameter": 1.57, "slope_cm-1_per_GPa": 5.2, "kinetic_energy_and_motion": "O 99%; stretches Bi–O"}, {"frequency_cm-1": 397, "symmetry": "B2u", "allowed_in": "infrared", "gruneisen_parameter": 0.48, "slope_cm-1_per_GPa": 1.7, "kinetic_energy_and_motion": "O 71%, Se 29%"}, {"frequency_cm-1": 417, "symmetry": "B3g", "allowed_in": "Raman", "gruneisen_parameter": 0.56, "slope_cm-1_per_GPa": 2.0, "kinetic_energy_and_motion": "O 89%; bends SeO₄ groups"}, {"frequency_cm-1": 419, "symmetry": "B1g", "allowed_in": "Raman", "gruneisen_parameter": 0.55, "slope_cm-1_per_GPa": 2.0, "kinetic_energy_and_motion": "O 89%; bends SeO₄ groups"}, {"frequency_cm-1": 454, "symmetry": "B2g", "allowed_in": "Raman", "gruneisen_parameter": 0.53, "slope_cm-1_per_GPa": 2.1, "kinetic_energy_and_motion": "O 84%, Se 16%; bends SeO₄ groups"}, {"frequency_cm-1": 456, "symmetry": "Ag", "allowed_in": "Raman", "gruneisen_parameter": 0.65, "slope_cm-1_per_GPa": 2.5, "kinetic_energy_and_motion": "O 100%; bends SeO₄ groups"}, {"frequency_cm-1": 463, "symmetry": "B2u", "allowed_in": "infrared", "gruneisen_parameter": 0.67, "slope_cm-1_per_GPa": 2.7, "kinetic_energy_and_motion": "O 93%"}, {"frequency_cm-1": 475, "symmetry": "Au", "allowed_in": "neither Raman nor infrared", "gruneisen_parameter": 1.21, "slope_cm-1_per_GPa": 5.0, "kinetic_energy_and_motion": "O 100%; stretches Bi–O"}, {"frequency_cm-1": 485, "symmetry": "B2g", "allowed_in": "Raman", "gruneisen_parameter": 1.07, "slope_cm-1_per_GPa": 4.5, "kinetic_energy_and_motion": "O 99%; stretches Bi–O"}, {"frequency_cm-1": 779, "symmetry": "B3u", "allowed_in": "infrared", "gruneisen_parameter": 0.58, "slope_cm-1_per_GPa": 3.9, "kinetic_energy_and_motion": "O 81%, Se 19%; stretches Se–O antisymmetrically"}, {"frequency_cm-1": 779, "symmetry": "B1u", "allowed_in": "infrared", "gruneisen_parameter": 0.59, "slope_cm-1_per_GPa": 3.9, "kinetic_energy_and_motion": "O 81%, Se 19%; stretches Se–O antisymmetrically"}, {"frequency_cm-1": 793, "symmetry": "B1g", "allowed_in": "Raman", "gruneisen_parameter": 0.56, "slope_cm-1_per_GPa": 3.8, "kinetic_energy_and_motion": "O 76%, Se 24%; stretches Se–O antisymmetrically"}, {"frequency_cm-1": 794, "symmetry": "B3g", "allowed_in": "Raman", "gruneisen_parameter": 0.56, "slope_cm-1_per_GPa": 3.8, "kinetic_energy_and_motion": "O 76%, Se 24%; stretches Se–O antisymmetrically"}, {"frequency_cm-1": 819, "symmetry": "Ag", "allowed_in": "Raman", "gruneisen_parameter": 0.46, "slope_cm-1_per_GPa": 3.3, "kinetic_energy_and_motion": "O 100%; stretches Se–O symmetrically"}, {"frequency_cm-1": 827, "symmetry": "Au", "allowed_in": "neither Raman nor infrared", "gruneisen_parameter": 0.51, "slope_cm-1_per_GPa": 3.6, "kinetic_energy_and_motion": "O 100%; stretches Se–O symmetrically"}, {"frequency_cm-1": 832, "symmetry": "B2g", "allowed_in": "Raman", "gruneisen_parameter": 0.6, "slope_cm-1_per_GPa": 4.3, "kinetic_energy_and_motion": "O 80%, Se 20%; stretches Se–O antisymmetrically"}, {"frequency_cm-1": 859, "symmetry": "B2u", "allowed_in": "infrared", "gruneisen_parameter": 0.58, "slope_cm-1_per_GPa": 4.3, "kinetic_energy_and_motion": "O 77%, Se 23%; stretches Se–O antisymmetrically"}], "bulk_modulus_GPa": 116, "percent_change_of_axes_for_1_percent_of_volume": {"a": 0.35, "b": 0.28, "c": 0.37}}, "structure": {"origin_choice": 2, "cell": {"a": 5.727, "b": 15.221, "c": 5.746}, "sites": [["Bi", "8f", 0, 0.5788, 0.25], ["Se", "4a", 0, 0.25, 0.25], ["O", "8h", 0.25, 0, 0.0116], ["O", "16i", 0.1569, 0.1803, 0.4063]], "relaxed_in": "r²SCAN", "starting_structure": "a guess, made by putting other elements into another crystal's structure, and relaxing or resizing it with learned potentials"}, "ground_state": {"method": "r²SCAN", "program": "dft", "energy_above_hull_meV_per_atom": 9, "magnetic_order": "none"}, "notes_on_the_results": {"notes": ["The line at 36 cm⁻¹ would turn imaginary within the range of volume, so its slope holds only close to the relaxed crystal.", "A separate calculation of its harmonic spectrum, by frozen waves, found no imaginary mode at its own wavevectors.", "The remaining notes are on the crystal's structure and ground state.", "Without spin–orbit coupling, a wide gap in r²SCAN of an oxide of Bi is typically within about 10% of the measured edge of absorption."]}, "run_times": {"this_property": ["r²SCAN relaxation in a fixed cell, 6 runs (18 atoms, 160 k-points): from 10 s (1 step) to 21 s (4 steps) on 16 vCPUs (AMD EPYC), summing to 89 s.", "r²SCAN DFPT Γ-point phonons with their ground state, 3 runs (18 atoms, 75 k-points): 34 to 42 s each on 16 vCPUs (AMD EPYC), summing to 1.9 min.", "Together these used 54 vCPU-minutes."]}}